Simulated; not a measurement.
{"series": "AlBr2I*, on the clean faces of conductors", "what_changes": "the face", "about": "These values are gathered from the members' own records, and the series may have further members that aren't given here. A pair of members is compared in the methods that have both. The methods disagree on it if two put it in opposite orders, each by more than any stated margin, and it's otherwise too close to tell if one is within that margin. Signs are counted likewise. A percentage is null where the mean size is within the margin. Agreement between methods doesn't show that they're right.", "quantities": [{"quantity": "the energy of AlBr2I(g) → AlBr2I*, in eV", "methods_and_checks": ["Plane-wave PAW DFT. rev-vdW-DF2 made the structures and vibrations, from starts that learned potentials proposed, and r²SCAN+rVV10, optB88-vdW and RPBE are single points on those structures. optB88-vdW is close kin to rev-vdW-DF2, so their agreement shows little, and RPBE has no dispersion, so it binds large fragments too weakly. A star marks what is adsorbed. Each fragment is alone in its cell on a clean face, where a film that grows is crowded and rough. Energies are electronic, with no zero-point energy unless they say so. Against 9 binding energies of H, O and small molecules on Ru, Rh and Ir, derived from measurements, the mean absolute error was 0.33 eV (29% of the mean size) in rev-vdW-DF2, 0.49 (43%) in r²SCAN+rVV10, 0.33 (29%) in optB88-vdW and 0.29 (25%) in RPBE. In rev-vdW-DF2, all of them were too strong. RPBE's error is mostly that of NH₃ and two alkanes, which it binds too weakly or not at all. In rev-vdW-DF2, 7 differences between them of over 0.2 eV (0.61 on average) were 25% off, and 100% had the right sign. So rev-vdW-DF2 missed our pass mark (0.2 eV and 25%, with differences under 50% off and 85% right in sign). Trends between faces are barely tested. No measured case had a halogen, a precursor or a large ligand, or was on Mo or a compound. In all 26 whole reactions that were checked against tabulated enthalpies (of metal halides, carbonyls and RuO₄), all four methods put the way from the gaseous precursor to the film too far uphill, by a mean 1.6 to 1.9 eV a molecule (47% to 57% of the mean size). Their spread doesn't show this error, and how it's shared among the steps is unknown."], "members": [{"member": "Al₃Sc(111)", "note": "In DFT 1 of its 5 starts didn't stay whole, and the lowest of those became AlBr2* + I*, so this minimum may be a high and short-lived one, whose energy is no guide to how strongly the face binds it.", "rev-vdW-DF2": -2.26, "r²SCAN+rVV10": -2.32, "optB88-vdW": -2.29, "RPBE": -1.22}, {"member": "Al₃Ta(110)", "rev-vdW-DF2": -2.53, "r²SCAN+rVV10": -2.63, "optB88-vdW": -2.48, "RPBE": -1.53}, {"member": "Al₃Ti(110)", "rev-vdW-DF2": -2.28, "r²SCAN+rVV10": -2.34, "optB88-vdW": -2.26, "RPBE": -1.31}, {"member": "D0₂₃-ZrAl₃(110)", "rev-vdW-DF2": -2.49, "r²SCAN+rVV10": -2.57, "optB88-vdW": -2.43, "RPBE": -1.51}, {"member": "γ-TiAl(110)", "rev-vdW-DF2": -2.19, "r²SCAN+rVV10": -2.3, "optB88-vdW": -2.16, "RPBE": -1.28}], "agreement": {"margin": 0.05, "all methods but RPBE": {"on_each_member's_sign": {"agree": 5, "disagree": 0}, "on_each_pair's_order": {"agree": 6, "disagree": 0, "too_close_to_tell": 4}}, "all methods": {"on_each_member's_sign": {"agree": 5, "disagree": 0}, "on_each_pair's_order": {"agree": 6, "disagree": 1, "too_close_to_tell": 3}}, "r²SCAN+rVV10 against rev-vdW-DF2": {"on_each_member's_sign": {"agree": 5, "disagree": 0}, "on_each_pair's_order": {"agree": 6, "disagree": 0, "too_close_to_tell": 4}, "mean_difference": -0.082, "mean_absolute_difference_as_percent_of_the_mean_size": 3.5, "mean_absolute_difference_in_changes_between_members_as_percent_of_their_mean_size": 15.4}, "optB88-vdW against rev-vdW-DF2": {"on_each_member's_sign": {"agree": 5, "disagree": 0}, "on_each_pair's_order": {"agree": 8, "disagree": 0, "too_close_to_tell": 2}, "mean_difference": 0.026, "mean_absolute_difference_as_percent_of_the_mean_size": 1.6, "mean_absolute_difference_in_changes_between_members_as_percent_of_their_mean_size": 23.1}, "RPBE against rev-vdW-DF2": {"on_each_member's_sign": {"agree": 5, "disagree": 0}, "on_each_pair's_order": {"agree": 6, "disagree": 1, "too_close_to_tell": 3}, "mean_difference": 0.98, "mean_absolute_difference_as_percent_of_the_mean_size": 41.7, "mean_absolute_difference_in_changes_between_members_as_percent_of_their_mean_size": 31.9}}}]}